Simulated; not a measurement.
{"formula": "Ba2InAlTe5", "space_group": "Cmc2_1", "property": "spin–orbit splittings at the band edges", "method": {"name": "r²SCAN with spin–orbit coupling", "program": "dft", "known_error": "In our tests on 11 semiconductors with no atom heavier than tellurium, r²SCAN's split-off energies were typically 5% under the measured ones (in Carrier and Wei, arXiv:cond-mat/0403409), while its gaps are usually too narrow, and its spin splittings have had only one test against measurement (Sakano et al., arXiv:1205.3005)."}, "notes": ["The bands, and so the gap, were made self-consistent with spin–orbit coupling, with no atom moved.", "Coordinates of k are in the reciprocal axes of the conventional cell.", "The remaining notes are on the crystal's structure and ground state.", "Without spin–orbit coupling, a narrow gap in r²SCAN+rVV10 of a compound of Sb, Te, Hg or Tl can be too wide as well as too narrow.", "With spin–orbit coupling a gap in r²SCAN+rVV10 is usually too narrow, so it needn't be nearer the real one than the gap without."], "caution": "Some of these results are doubtful; see the notes after them.", "structure": {"cell": {"a": 4.383, "b": 21.186, "c": 13.645}, "sites": [["Ba", "4a", 0, 0.1143, 0], ["Ba", "4a", 0, 0.1195, 0.3861], ["In", "4a", 0, 0.2279, 0.6598], ["Al", "4a", 0, 0.4344, 0.2364], ["Te", "4a", 0, 0.043, 0.6301], ["Te", "4a", 0, 0.2813, 0.0152], ["Te", "4a", 0, 0.3153, 0.301], ["Te", "4a", 0, 0.3581, 0.692], ["Te", "4a", 0, 0.4946, 0.4012]], "relaxed_in": "r²SCAN+rVV10", "starting_structure": "a calculated one from the Alexandria database"}, "values": {"r²SCAN_gap_without_the_coupling_eV": 1.06, "r²SCAN_gap_with_the_coupling_eV": 0.82, "valence_top_at": "Γ", "conduction_bottom_at": "near k = (0.39, 0.11, 0)", "valence_spin_splitting_meV": 0, "valence_spin_splitting_coefficient_α_eV_Å": 0.08, "conduction_spin_splitting_meV": 15}, "ground_state": {"method": "r²SCAN+rVV10", "program": "dft", "energy_above_hull_meV_per_atom": 40, "magnetic_order": "none"}, "notes_on_the_results": {"notes": ["Without the coupling, the valence edge at Γ has three levels within 205 meV. With it, the second pair of levels there lies 111 meV lower than the first, and the third 420 meV lower. The closest fit to one threefold level has a split-off energy of 316 meV. That doesn't count as a value, since without the coupling another level lies only 37 meV beyond them, and may be among those pairs.", "Without the coupling, the conduction edge isn't a threefold level that lies clear of the other bands, so it gets no split-off energy.", "Spins at the valence edge: the band's two branches lie within 1 meV of each other. Near Γ they part by 2αk, with a linear coefficient α of 0.08 eV Å along [1 0 0] and next to nothing across it. The spins keep mostly to one axis, along [0 1 0]. Their component along it makes up 100% of their squared length, with each direction of k weighted by its splitting squared. Rashba's pattern makes up 51% of the spins' squared length, with the same weights.", "Spins at the conduction edge: the band's two branches lie 15 meV apart. The edge lies 0.197 Å⁻¹ from the zone-boundary point k = (0.5, 0.5, 0), where time reversal makes them meet, and 44 meV lower than the band there. That is more than the splitting, so the edge has been moved by something else, and no linear coefficient describes it. Close to that point the band's branches part by 2αk, with α of 0.25 eV Å roughly along [1 0 0], 0.10 along [0 0 1], and next to nothing at right angles to both, which doesn't count as the edge's."]}, "run_times": {"this_property": ["r²SCAN single point (18 atoms, 20 k-points): 24 s on 4 vCPUs (AMD EPYC).", "r²SCAN single point (18 atoms, 81 k-points): 20 s on 16 vCPUs (AMD EPYC).", "r²SCAN single point with band energies, 2 runs (18 atoms, 20 k-points): 15 s (bands at 18 k-points) and 18 s (bands at 26 k-points) on 16 vCPUs (AMD EPYC).", "r²SCAN+SOC single point with band energies (18 atoms, 20 k-points, with a search for the band edges over many further k-points): 2.7 min on 16 vCPUs (AMD EPYC).", "Together these used 59 vCPU-minutes."]}}